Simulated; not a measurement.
{"formula": "CuPdF4", "space_group": "Pc", "property": "spontaneous polarisation and its reversal", "method": {"name": "r²SCAN, by the Berry phase along a path from a relaxed non-polar structure, at 0 K", "program": "The DFT code, with our own scripts for that structure, the path, the branch and the barrier", "known_error": "No measurement tests this route's polarisation, but those of 22 ferroelectric phases were typically 28% from the measured ones in our tests."}, "notes": ["The polarisation by this route is the change from the reference, a non-polar structure halfway to the reversed crystal, on the one branch that the Berry phase follows over 10 points of a path from there to the crystal, which are interpolated and not relaxed. It is the charge that this route carries, and one that moves other atoms, or turns whole molecules, can give another size or the opposite sign.", "The components add as vectors along the cell's oblique axes, and so aren't projections.", "The reference was relaxed with its symmetry held, and is given with its own axes, origin and order of sites.", "The shifts of the crystal's sites run from the reference to the crystal, and are measured from the mean of the F atoms.", "The ideal field comes from the path's steepest slope of the energy against the polarisation, with the whole crystal turning over at once. Real crystals switch at far lower fields, by moving the walls between domains, if they don't break down first.", "The search went on to far references, which take a large shear, or a shift of over 1.2 Å for some atom or 0.56 Å as a root mean square.", "Of four far references that were found, DFT was given only the two that a learned potential, PET-OMat, chose after relaxing each itself. No value here is the potential's.", "References were sought only in the crystal's primitive cell. An antipolar order that needs a larger cell wasn't tried, and could lie far lower, even below the crystal.", "The remaining notes are on the crystal's structure and ground state.", "r²SCAN can choose the wrong magnetic order, or give one to a crystal that really has none."], "caution": "Some of these results are doubtful; see the notes after them.", "structure": {"cell": {"a": 5.357, "b": 4.686, "c": 6.034, "beta": 92.93}, "sites": [["Cu", "2a", 0, 0.2467, 0], ["Pd", "2a", 0.4966, 0.2542, 0.7139], ["F", "2a", 0.1617, 0.493, 0.2054], ["F", "2a", 0.3086, 0.0258, 0.9716], ["F", "2a", 0.6929, 0.4794, 0.9861], ["F", "2a", 0.8403, 0.0167, 0.7752]], "relaxed_in": "r²SCAN", "starting_structure": "a calculated one from the Alexandria database"}, "values": {"spontaneous_polarisation_μC_per_cm2": null, "switching_barrier_upper_bound_meV_per_atom": 391, "polar_well_depth_upper_bound_meV_per_atom": -20.6, "ideal_switching_field_upper_bound_MV_per_cm": 305, "polarisation_by_this_route_μC_per_cm2": 62.9, "its_components_along_the_axes_μC_per_cm2": {"a": -0.1, "c": -62.9}, "quanta_between_branches_μC_per_cm2": {"a": 56.7, "c": 63.9}, "shifts_along_the_polarisation_Å": {"Cu": 1.42, "Pd": 0.12, "F1": -0.61, "F2": -0.56, "F3": 0.63, "F4": 0.55}, "reference_band_gap_eV": 1.23, "reference_energy_above_the_crystal_meV_per_atom": -20.6, "reference_structure": {"space_group": "P2_1/c", "cell": {"a": 5.638, "b": 4.791, "c": 6.007, "beta": 110.03}, "sites": [["Cu", "2a", 0, 0, 0], ["Pd", "2d", 0.5, 0, 0.5], ["F", "4e", 0.1478, 0.223, 0.3684], ["F", "4e", 0.3302, 0.6756, 0.6457]]}}, "ground_state": {"method": "r²SCAN", "program": "dft", "energy_above_hull_meV_per_atom": 25, "magnetic_order": "antiferromagnetic"}, "notes_on_the_results": {"notes": ["The polarisation is given as this route's and not as the crystal's, since a path with a barrier of over 300 meV per atom doesn't show that a field could reverse the crystal.", "Barrier to reversal: at most 391 meV per atom, which is the rise out of the reference, since that lies lower. The crystal needs only 370 meV per atom, or less, to fall into it, over a hump at 41% of the way. The points between the two are interpolated and not relaxed, and another route could be easier.", "The path has a gap at every point that was calculated.", "Another reference, in space group P2_1/c, lies 33.3 meV per atom above the crystal. It gives no polarisation, since its moments aren't the crystal's.", "A far one, in space group P2_1/c, lies 15.0 meV per atom above the crystal. It gives no polarisation, since its moments aren't the crystal's.", "The reference lies below the crystal, so the crystal is at best metastable.", "The remaining notes are on the crystal's structure and ground state.", "The crystal's relaxation began in space group Pnc2 with 12 atoms in the primitive cell, and didn't keep that symmetry.", "Without a U, the gap in r²SCAN of a compound with moments on an open d shell can be several times too narrow."]}, "run_times": {"this_property": ["r²SCAN relaxation, 16 runs (12 atoms, spin-polarised): from 8 s (60 k-points, 2 steps) to 47 s (75 k-points, 17 steps) on 16 vCPUs, summing to 6.6 min.", "r²SCAN single point, 2 runs (12 atoms, 240 k-points, spin-polarised): 18 s each on 16 vCPUs (AMD EPYC).", "r²SCAN single point with band energies, 8 runs (12 atoms, 240 k-points, spin-polarised): from 17 s (bands at 35 k-points) to 39 s (bands at 387 k-points) on 16 vCPUs, summing to 3.3 min.", "r²SCAN single point with Berry-phase polarisation, 12 runs (12 atoms, 210 k-points, spin-polarised): 19 to 48 s each on 16 vCPUs, summing to 6.2 min.", "The learned potential PET-OMat, screening of polarisation-switching paths (12 atoms, 4 paths): 20 s on 4 vCPUs (Intel Xeon).", "Together these used 4.5 vCPU-hours."]}}